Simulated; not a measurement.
{"formula": "CoAs3", "space_group": "Im-3", "property": "the band gap as a Kohn–Sham gap plus an explicit derivative discontinuity", "method": {"name": "the GLLB-SC potential, starting from the crystal as relaxed in r²SCAN", "program": "GPAW 26.7.0", "run_in": "GLLB-SC", "in_general": "Kuisma and colleagues' potential (2010) models exact exchange, and jumps when an electron is added. It runs self-consistently on the ground state's structure, in any antiferromagnetic order, without spin–orbit coupling. Against measured gaps (Tran and Blaha's list, 2017), at measured cells, ours err by 0.35 eV without bias for 29 common s–p semiconductors. They average 0.8 eV too high for 19 wide-gap insulators, and 0.9 too low for four copper(I) compounds. GPAW gives the levels and the discontinuity, and our own scripts find the band edges. Any check in JDFTx uses pseudopotentials from an atomic solver of our own, since it can't read GPAW's files."}, "values": {"band_gap_in_GLLB-SC_in_eV": 0, "excess_of_the_least_direct_gap_over_the_band_gap_in_GLLB-SC_in_eV": null}, "structure": {"cell": {"a": 8.201}, "sites": [["Co", "8c", 0.25, 0.25, 0.25], ["As", "24g", 0, 0.1507, 0.3418]], "relaxed_in": "r²SCAN", "starting_structure": "a measured one from the Crystallography Open Database"}, "notes_on_the_results": {"notes": ["Band gap in GLLB-SC, by GPAW, on the structure that r²SCAN gave: none, or under 0.05 eV, as the valence and conduction bands touch or nearly do. Both edges are at Γ. The bands cross or nearly do, for instance at Γ. It was run without spin, as the ground state has no moments, so a gap that needs moments, as a Mott insulator's does, would be missed.", "The Kohn–Sham levels lie 0.00 eV apart, and the derivative discontinuity raises the empty ones by 0.00 eV.", "Band gap in r²SCAN itself, by our DFT code in the ground state: 0.18 eV, direct, at Γ."]}, "run_times": {"this_calculation": ["GPAW, GLLB-SC ground state and band-edge search (16 atoms, 4×4×4 k-mesh): 6.8 min on 16 vCPUs (AMD EPYC)."]}}